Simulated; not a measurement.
{"formula": "Tl4SrCl6", "space_group": "R-3c", "property": "relaxed structure and formation energy", "method": {"name": "r²SCAN+rVV10", "program": "our DFT code"}, "notes": ["A learned potential took the relaxation's first steps, and DFT finished it. No distortion of lower symmetry was looked for, except any that an order of spins or orbitals brings, so the crystal may be unstable against one.", "The values with spin–orbit coupling rest on a further run, with no atom moved. All the others leave it out. In our tests on six compounds, our DFT code and VASP differed by 0.01 eV per atom on average in the coupling's effect on the formation energy.", "The hull is built from a list of measured and predicted phases of these elements, in the same method. Most of those were relaxed by a learned potential and then loosely by DFT, which in a few left the potential's cell as it was.", "Without spin–orbit coupling, which lowers free atoms of Tl, Pb, Bi and Po, the cohesive energy is too high.", "A label such as Tl1 counts that element's sites, in the structure's order.", "Our list of phases has no other structure of this formula, so none was compared.", "Without spin–orbit coupling, the gap in r²SCAN+rVV10 of a halide of Tl or Pb is typically about 10% too narrow.", "With spin–orbit coupling a gap in r²SCAN+rVV10 is usually too narrow, so it needn't be nearer the real one than the gap without."], "structure": {"cell": {"a": 12.363, "c": 15.342}, "sites": [["Tl", "6a", 0, 0, 0.25], ["Tl", "18e", 0.3718, 0, 0.25], ["Sr", "6b", 0, 0, 0], ["Cl", "36f", 0.0342, 0.2019, 0.3919]], "relaxed_in": "r²SCAN+rVV10", "before_relaxation": {"source": "a calculated one from the Alexandria database", "space_group": "R-3c", "cell": {"a": 12.841, "c": 15.567}, "sites": [["Tl", "6a", 0, 0, 0.25], ["Tl", "18e", 0.3583, 0, 0.25], ["Sr", "6b", 0, 0, 0], ["Cl", "36f", 0.0361, 0.1983, 0.3928]]}}, "values": {"formation_energy_eV_per_atom": -1.632, "energy_above_hull_meV_per_atom": 55, "cohesive_energy_eV_per_atom": 3.38, "band_gap_eV": 3.77, "gap_is_direct": false, "least_direct_gap_eV": 3.99, "density_g_per_cm3": 5.48, "volume_Å3_per_atom": 30.77, "magnetic_order": "none", "formation_energy_with_spin_orbit_eV_per_atom": -1.565, "band_gap_with_spin_orbit_eV": 3.44, "least_direct_gap_with_spin_orbit_eV": 3.66, "dimensions_of_bonding": 3, "is_polar": false, "nearest_neighbours_Å": {"Sr–Cl": 2.85, "Tl–Cl": 3.18}, "neighbours": {"Tl1": "6 Cl at 3.18 Å [distorted TlCl₆ trigonal prism]", "Tl2": "8 Cl at 3.20 to 3.54 Å", "Sr": "6 Cl at 2.85 Å [SrCl₆ octahedron]", "Cl": "1 Sr at 2.85 Å and 5 Tl at 3.18 to 3.54 Å"}, "shortest_distances_of_other_pairs_Å": {"Tl–Sr": 3.84}, "lowest_mixture_of_other_formulas": [{"formula": "TlCl", "space_group": "Pm-3m", "share_of_atoms": 0.636, "formation_energy_eV_per_atom": -1.214, "structure_is_from": "the Materials Project"}, {"formula": "TlSr2Cl5", "space_group": "P2_1/c", "share_of_atoms": 0.364, "formation_energy_eV_per_atom": -2.512, "structure_is_from": "the Materials Project"}], "energy_above_that_mixture_meV_per_atom": 55}, "notes_on_the_results": {"notes": ["Through its 6 Cl, Tl1 shares faces with 2 Sr, edges with 9 Tl, and corners with 6 Tl (Tl–Cl–Tl 161°). Through its 8 Cl, Tl2 shares faces with 4 Tl and 2 Sr, edges with 7 Tl, and corners with 6 Tl and 2 Sr. Through its 6 Cl, Sr shares faces with 8 Tl, and corners with 6 Tl.", "The formation energy is relative to hcp Tl, fcc Sr (ferromagnetic in r²SCAN+rVV10, unlike the real metal; the moments lower that metal by about 8 meV per Sr atom) and Cl₂ molecules.", "No moments survive from a start with parallel spins.", "The band gap is indirect, from a point near k = (0, 0.05, 1.44) to Γ. The least direct gap lies at Γ. Here k is in the reciprocal axes of the conventional cell."], "on_the_method": {"known_error": "On compounds with a large volume per atom in our tests, it missed measured formation enthalpies by 0.06 eV per atom and volumes by 1.7% on average. Its competing phases and elements may have used any of our builds. Put on one zero, their energies agreed within 0.13 meV per atom in nine of ten, but about one magnetic run in fifty ended in another state."}}, "run_times": {"relaxation_and_ground_state": ["The learned potential PET-MAD, first guess at the structure, which DFT may not use (22 atoms): 7 s on 4 vCPUs (AMD EPYC).", "Our DFT code, r²SCAN+rVV10 single point, 2 runs (22 atoms, 3×3×3 k-mesh): 10 s and 47 s (spin-polarised) on 4 vCPUs (Intel Xeon).", "Our DFT code, r²SCAN+rVV10 relaxation, 2 runs (22 atoms): 24 s (54 k-points, 2 steps) and 31 s (3×3×3 k-mesh, 6 steps) on 4 vCPUs (Intel Xeon).", "Our DFT code, r²SCAN+rVV10 single point with band energies, 3 runs (22 atoms, 3×3×3 k-mesh): from 22 s to 36 s (both of those: bands at 18 k-points) on 4 vCPUs, summing to 81 s.", "Our DFT code, r²SCAN+rVV10+SOC single point with band energies (22 atoms, 3×3×3 k-mesh, bands at 10 k-points): 1.7 min on 4 vCPUs (Intel Xeon Platinum 8375C).", "Our DFT code, r²SCAN+rVV10+SOC single point with band energies (22 atoms, 3×3×3 k-mesh, with a search for the band edges over many further k-points): 10 s on 16 vCPUs (AMD EPYC).", "Together these used 23 vCPU-minutes."]}}